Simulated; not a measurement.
{"formula": "K2Y2ZrSe6", "space_group": "C2/m", "property": "orbital make-up of the electronic states", "method": {"name": "r²SCAN+rVV10, with Löwdin's projections of the states", "program": "our DFT code", "known_error": "In our tests on 61 crystals, our DFT code and VASP agreed within 0.05 eV on a centre and 1 point on a share nine times in ten, but another choice of orbitals often changes a share by 10 to 60% of itself, and typically moves a centre by 0.1 eV, or by 0.3 for an early metal's d and 0.7 for a metal's p."}, "notes": ["Our DFT code projects the states on free atoms' orbitals, made orthogonal by Löwdin's method, and our own script averages over energy, so counts and shares are approximate.", "A shell's centre is the mean energy of the middle 80% of its filled states, over all its element's atoms, and its marks are the means around their 10% and 90% points. Its count includes its share of the bonds, so a formally empty shell has one too.", "Energies are from the valence-band top, and states are counted down to −17 eV. A shell may have gaps between its marks, so its centre is a mean and needn't be a level. Weight in a distant band can pull a mark far out, and the centre too.", "The shares of the highest filled and the lowest empty state are means over any states that are degenerate with them. Those within 0.3 eV can differ, since a flatter band nearby can outweigh that state.", "The rest of the states lies in shells that aren't named, such as most elements' outer s, or in no orbital, as between the atoms. Most metals' empty p shells aren't projected on, so their neighbours' counts and shares take in part of that weight.", "The d shell of Y is wide enough to take in part of the neighbours' states, so its weight in the filled states can be too high.", "These states are calculated without spin–orbit coupling, which would split Se 4p.", "The remaining notes are on the crystal's structure and ground state.", "The gap in r²SCAN+rVV10 is typically 20 to 30% too narrow, by our tests."], "values": {"filled_shells": {"K 3p": {"electrons_per_atom": 6.0, "centre_eV": -13.34, "lower_mark_eV": -13.4, "upper_mark_eV": -13.0}, "Y 4d": {"electrons_per_atom": 1.8, "centre_eV": null, "lower_mark_eV": null, "upper_mark_eV": -1.1}, "Zr 4d": {"electrons_per_atom": 2.5, "centre_eV": null, "lower_mark_eV": null, "upper_mark_eV": -1.7}, "Se 4p": {"electrons_per_atom": 4.8, "centre_eV": -1.81, "lower_mark_eV": -3.0, "upper_mark_eV": -0.7}}, "shares_within_0.3_eV_of_the_valence_band_top_percent": {"Se 4p": 94, "Y 4d": 3, "Zr 4d": 1, "the rest": 2}, "shares_within_0.3_eV_of_the_conduction_band_bottom_percent": {"Zr 4d": 52, "Y 4d": 26, "Se 4p": 13, "the rest": 9}, "shares_of_the_highest_filled_state_percent": {"Se 4p": 98, "the rest": 1}, "shares_of_the_lowest_empty_state_percent": {"Zr 4d": 46, "Y 4d": 31, "Se 4p": 12, "the rest": 10}}, "structure": {"cell": {"a": 7.032, "b": 12.095, "c": 8.05, "beta": 107.37}, "sites": [["K", "4g", 0, 0.1706, 0], ["Y", "4h", 0, 0.3331, 0.5], ["Zr", "2c", 0, 0, 0.5], ["Se", "4i", 0.2487, 0, 0.2982], ["Se", "8j", 0.2296, 0.1586, 0.7033]], "relaxed_in": "r²SCAN+rVV10", "starting_structure": "a calculated one from the Alexandria database"}, "ground_state": {"method": "r²SCAN+rVV10", "program": "our DFT code", "energy_above_hull_meV_per_atom": 12, "magnetic_order": "none"}, "notes_on_the_results": {"notes": ["Part of Y 4d lies far down, among the s bands, which pull its lower mark down to −10.9 eV, and can pull its centre too, which comes out at −2.87 eV, so neither is given as a value.", "Part of Zr 4d lies far down, among the s bands, which pull its lower mark down to −8.1 eV, and can pull its centre too, which comes out at −2.62 eV, so neither is given as a value.", "The highest energy at which K 3p holds most of the states is −13.21 eV, and the next band begins 0.60 eV above that."]}, "run_times": {"this_property": ["Our DFT code, r²SCAN+rVV10 single point with density of states (11 atoms, 100 k-points, 800-point k-mesh for the density of states): 28 s on 16 vCPUs (AMD EPYC)."]}}